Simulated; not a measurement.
{"formula": "CaReO4Cl·2H2O", "space_group": "Cmcm", "property": "infrared spectrum", "method": {"name": "r²SCAN, from the harmonic vibrations at Γ and the Born charges", "program": "dft", "known_error": "In our tests of r²SCAN on 200 measured infrared and Raman lines of 41 crystals, half of the frequencies were within 1.6% and nine in ten within 7%, soft ones worst, but no intensity was compared with a measurement."}, "notes": ["By symmetry, the optical modes are 11Ag + 11B1g + 7B2g + 10B3g, seen in Raman spectra alone; 10B1u + 11B2u + 9B3u, seen in infrared spectra alone; and 6Au, seen in neither.", "Only a few kinds of bond are examined in naming a mode's motion, so it may also stretch others.", "The lines are at their harmonic, transverse frequencies, and a negative one is imaginary. Stability away from Γ wasn't calculated. Intensities are areas, averaged over directions and for a mole of the formula as it's written. A relative one has the largest as 100, and is null where symmetry forbids the line. Brackets give the direction of the field that is absorbed. Only the main shares of the kinetic energy are given.", "Harmonic stretches of bonds to H lie several per cent above the real ones.", "The values leave out spin–orbit coupling.", "The remaining notes are on the crystal's structure and ground state.", "The gap in r²SCAN is typically 20 to 30% too narrow, by our tests."], "caution": "Some of these results are doubtful; see the notes after them.", "values": {"infrared_active_lines": 30, "strongest_line_cm-1": 3387, "its_intensity_km_per_mol": 1794, "total_intensity_km_per_mol": 9029, "highest_polar_longitudinal_frequency_cm-1": 3498, "lines": [{"frequency_cm-1": -10, "symmetry": "B2g", "relative_intensity": null, "raman_active": true, "kinetic_energy": "O 100%"}, {"frequency_cm-1": 57, "symmetry": "B1g", "relative_intensity": null, "raman_active": true, "kinetic_energy": "O 95%"}, {"frequency_cm-1": 71, "symmetry": "Ag", "relative_intensity": null, "raman_active": true, "kinetic_energy": "Re 71%, O 26%"}, {"frequency_cm-1": 77, "symmetry": "B3g", "relative_intensity": null, "raman_active": true, "kinetic_energy": "O 50%, Re 44%"}, {"frequency_cm-1": 80, "symmetry": "B1u (∥ c)", "relative_intensity": 1, "raman_active": false, "kinetic_energy": "Cl 66%, O 16%, Re 15%"}, {"frequency_cm-1": 83, "symmetry": "B1g", "relative_intensity": null, "raman_active": true, "kinetic_energy": "Re 54%, O 20%, Cl 19%"}, {"frequency_cm-1": 89, "symmetry": "B3u (∥ a)", "relative_intensity": 0, "raman_active": false, "kinetic_energy": "Cl 58%, O 21%, Re 19%"}, {"frequency_cm-1": 97, "symmetry": "B3g", "relative_intensity": null, "raman_active": true, "kinetic_energy": "O 67%, Re 30%"}, {"frequency_cm-1": 98, "symmetry": "B1g", "relative_intensity": null, "raman_active": true, "kinetic_energy": "Cl 66%, Re 16%"}, {"frequency_cm-1": 100, "symmetry": "B2u (∥ b)", "relative_intensity": 0, "raman_active": false, "kinetic_energy": "Cl 75%"}, {"frequency_cm-1": 113, "symmetry": "B3g", "relative_intensity": null, "raman_active": true, "kinetic_energy": "Cl 93%"}, {"frequency_cm-1": 118, "symmetry": "B1u (∥ c)", "relative_intensity": 0, "raman_active": false, "kinetic_energy": "O 95%"}, {"frequency_cm-1": 125, "symmetry": "Ag", "relative_intensity": null, "raman_active": true, "kinetic_energy": "Cl 93%"}, {"frequency_cm-1": 140, "symmetry": "B3u (∥ a)", "relative_intensity": 0, "raman_active": false, "kinetic_energy": "O 100%"}, {"frequency_cm-1": 154, "symmetry": "B1u (∥ c)", "relative_intensity": 6, "raman_active": false, "kinetic_energy": "O 49%, Ca 28%"}, {"frequency_cm-1": 161, "symmetry": "B2g", "relative_intensity": null, "raman_active": true, "kinetic_energy": "O 89%", "motion": "shifts H₂O groups"}, {"frequency_cm-1": 166, "symmetry": "Au", "relative_intensity": null, "raman_active": false, "kinetic_energy": "O 99%"}, {"frequency_cm-1": 167, "symmetry": "B3u (∥ a)", "relative_intensity": 14, "raman_active": false, "kinetic_energy": "Ca 53%, Cl 23%, O 17%"}, {"frequency_cm-1": 175, "symmetry": "B2u (∥ b)", "relative_intensity": 9, "raman_active": false, "kinetic_energy": "Ca 76%"}, {"frequency_cm-1": 177, "symmetry": "B1g", "relative_intensity": null, "raman_active": true, "kinetic_energy": "Ca 56%, O 33%"}, {"frequency_cm-1": 197, "symmetry": "Ag", "relative_intensity": null, "raman_active": true, "kinetic_energy": "Ca 92%"}, {"frequency_cm-1": 203, "symmetry": "B2g", "relative_intensity": null, "raman_active": true, "kinetic_energy": "O 89%", "motion": "shifts H₂O groups"}, {"frequency_cm-1": 207, "symmetry": "B1u (∥ c)", "relative_intensity": 0, "raman_active": false, "kinetic_energy": "O 76%", "motion": "shifts H₂O groups"}, {"frequency_cm-1": 213, "symmetry": "B3g", "relative_intensity": null, "raman_active": true, "kinetic_energy": "Ca 74%, O 18%"}, {"frequency_cm-1": 216, "symmetry": "B1g", "relative_intensity": null, "raman_active": true, "kinetic_energy": "O 75%", "motion": "shifts H₂O groups"}, {"frequency_cm-1": 230, "symmetry": "Au", "relative_intensity": null, "raman_active": false, "kinetic_energy": "O 90%", "motion": "shifts H₂O groups"}, {"frequency_cm-1": 232, "symmetry": "B1g", "relative_intensity": null, "raman_active": true, "kinetic_energy": "O 64%, Ca 31%", "motion": "shifts H₂O groups"}, {"frequency_cm-1": 237, "symmetry": "B1u (∥ c)", "relative_intensity": 10, "raman_active": false, "kinetic_energy": "Ca 57%, O 39%"}, {"frequency_cm-1": 241, "symmetry": "B2u (∥ b)", "relative_intensity": 3, "raman_active": false, "kinetic_energy": "O 84%", "motion": "shifts H₂O groups"}, {"frequency_cm-1": 251, "symmetry": "B2u (∥ b)", "relative_intensity": 0, "raman_active": false, "kinetic_energy": "O 72%", "motion": "shifts H₂O groups"}, {"frequency_cm-1": 294, "symmetry": "B3u (∥ a)", "relative_intensity": 0, "raman_active": false, "kinetic_energy": "O 59%, Ca 26%"}, {"frequency_cm-1": 297, "symmetry": "B3g", "relative_intensity": null, "raman_active": true, "kinetic_energy": "O 79%"}, {"frequency_cm-1": 305, "symmetry": "Ag", "relative_intensity": null, "raman_active": true, "kinetic_energy": "O 82%", "motion": "shifts H₂O groups"}, {"frequency_cm-1": 312, "symmetry": "Au", "relative_intensity": null, "raman_active": false, "kinetic_energy": "O 100%"}, {"frequency_cm-1": 313, "symmetry": "B1u (∥ c)", "relative_intensity": 2, "raman_active": false, "kinetic_energy": "O 84%"}, {"frequency_cm-1": 320, "symmetry": "B3g", "relative_intensity": null, "raman_active": true, "kinetic_energy": "O 81%"}, {"frequency_cm-1": 323, "symmetry": "Ag", "relative_intensity": null, "raman_active": true, "kinetic_energy": "O 86%"}, {"frequency_cm-1": 324, "symmetry": "B1g", "relative_intensity": null, "raman_active": true, "kinetic_energy": "O 90%"}, {"frequency_cm-1": 327, "symmetry": "B3u (∥ a)", "relative_intensity": 5, "raman_active": false, "kinetic_energy": "O 76%"}, {"frequency_cm-1": 332, "symmetry": "B2u (∥ b)", "relative_intensity": 0, "raman_active": false, "kinetic_energy": "O 99%"}, {"frequency_cm-1": 350, "symmetry": "B2g", "relative_intensity": null, "raman_active": true, "kinetic_energy": "O 99%"}, {"frequency_cm-1": 350, "symmetry": "B2u (∥ b)", "relative_intensity": 3, "raman_active": false, "kinetic_energy": "O 85%"}, {"frequency_cm-1": 353, "symmetry": "Ag", "relative_intensity": null, "raman_active": true, "kinetic_energy": "O 98%"}, {"frequency_cm-1": 517, "symmetry": "B2g", "relative_intensity": null, "raman_active": true, "kinetic_energy": "H 94%", "motion": "turns H₂O groups"}, {"frequency_cm-1": 548, "symmetry": "B1u (∥ c)", "relative_intensity": 3, "raman_active": false, "kinetic_energy": "H 92%", "motion": "turns H₂O groups"}, {"frequency_cm-1": 554, "symmetry": "B1g", "relative_intensity": null, "raman_active": true, "kinetic_energy": "H 94%", "motion": "turns H₂O groups"}, {"frequency_cm-1": 600, "symmetry": "B2u (∥ b)", "relative_intensity": 17, "raman_active": false, "kinetic_energy": "H 91%", "motion": "turns H₂O groups"}, {"frequency_cm-1": 631, "symmetry": "Au", "relative_intensity": null, "raman_active": false, "kinetic_energy": "H 100%", "motion": "turns H₂O groups"}, {"frequency_cm-1": 638, "symmetry": "B3g", "relative_intensity": null, "raman_active": true, "kinetic_energy": "H 98%", "motion": "turns H₂O groups"}, {"frequency_cm-1": 728, "symmetry": "B2g", "relative_intensity": null, "raman_active": true, "kinetic_energy": "H 90%", "motion": "turns H₂O groups"}, {"frequency_cm-1": 730, "symmetry": "B3u (∥ a)", "relative_intensity": 0, "raman_active": false, "kinetic_energy": "H 99%", "motion": "turns H₂O groups"}, {"frequency_cm-1": 738, "symmetry": "B1u (∥ c)", "relative_intensity": 29, "raman_active": false, "kinetic_energy": "H 91%", "motion": "turns H₂O groups"}, {"frequency_cm-1": 759, "symmetry": "Ag", "relative_intensity": null, "raman_active": true, "kinetic_energy": "H 99%", "motion": "turns H₂O groups"}, {"frequency_cm-1": 818, "symmetry": "B1g", "relative_intensity": null, "raman_active": true, "kinetic_energy": "H 85%", "motion": "turns H₂O groups"}, {"frequency_cm-1": 859, "symmetry": "B2u (∥ b)", "relative_intensity": 12, "raman_active": false, "kinetic_energy": "H 88%", "motion": "turns H₂O groups"}, {"frequency_cm-1": 928, "symmetry": "Ag", "relative_intensity": null, "raman_active": true, "kinetic_energy": "O 88%", "motion": "stretches Re–O"}, {"frequency_cm-1": 951, "symmetry": "B1u (∥ c)", "relative_intensity": 39, "raman_active": false, "kinetic_energy": "O 89%", "motion": "stretches Re–O"}, {"frequency_cm-1": 952, "symmetry": "B3g", "relative_intensity": null, "raman_active": true, "kinetic_energy": "O 89%", "motion": "stretches Re–O"}, {"frequency_cm-1": 954, "symmetry": "B3u (∥ a)", "relative_intensity": 35, "raman_active": false, "kinetic_energy": "O 88%", "motion": "stretches Re–O"}, {"frequency_cm-1": 960, "symmetry": "B1g", "relative_intensity": null, "raman_active": true, "kinetic_energy": "O 83%", "motion": "stretches Re–O"}, {"frequency_cm-1": 1000, "symmetry": "B2u (∥ b)", "relative_intensity": 18, "raman_active": false, "kinetic_energy": "O 85%", "motion": "stretches Re–O"}, {"frequency_cm-1": 1038, "symmetry": "B2u (∥ b)", "relative_intensity": 0, "raman_active": false, "kinetic_energy": "O 100%", "motion": "stretches Re–O"}, {"frequency_cm-1": 1045, "symmetry": "Ag", "relative_intensity": null, "raman_active": true, "kinetic_energy": "O 100%", "motion": "stretches Re–O"}, {"frequency_cm-1": 1631, "symmetry": "Au", "relative_intensity": null, "raman_active": false, "kinetic_energy": "H 93%", "motion": "bends H₂O groups"}, {"frequency_cm-1": 1651, "symmetry": "B3u (∥ a)", "relative_intensity": 11, "raman_active": false, "kinetic_energy": "H 93%", "motion": "bends H₂O groups"}, {"frequency_cm-1": 1657, "symmetry": "B3g", "relative_intensity": null, "raman_active": true, "kinetic_energy": "H 94%", "motion": "bends H₂O groups"}, {"frequency_cm-1": 1688, "symmetry": "Ag", "relative_intensity": null, "raman_active": true, "kinetic_energy": "H 94%", "motion": "bends H₂O groups"}, {"frequency_cm-1": 3370, "symmetry": "B1u (∥ c)", "relative_intensity": 98, "raman_active": false, "kinetic_energy": "H 92%", "motion": "stretches O–H antisymmetrically"}, {"frequency_cm-1": 3374, "symmetry": "B1g", "relative_intensity": null, "raman_active": true, "kinetic_energy": "H 92%", "motion": "stretches O–H antisymmetrically"}, {"frequency_cm-1": 3380, "symmetry": "B3g", "relative_intensity": null, "raman_active": true, "kinetic_energy": "H 96%", "motion": "stretches O–H symmetrically"}, {"frequency_cm-1": 3381, "symmetry": "Au", "relative_intensity": null, "raman_active": false, "kinetic_energy": "H 96%", "motion": "stretches O–H symmetrically"}, {"frequency_cm-1": 3383, "symmetry": "B2g", "relative_intensity": null, "raman_active": true, "kinetic_energy": "H 92%", "motion": "stretches O–H antisymmetrically"}, {"frequency_cm-1": 3387, "symmetry": "B3u (∥ a)", "relative_intensity": 100, "raman_active": false, "kinetic_energy": "H 96%", "motion": "stretches O–H symmetrically"}, {"frequency_cm-1": 3447, "symmetry": "Ag", "relative_intensity": null, "raman_active": true, "kinetic_energy": "H 96%", "motion": "stretches O–H symmetrically"}, {"frequency_cm-1": 3472, "symmetry": "B2u (∥ b)", "relative_intensity": 87, "raman_active": false, "kinetic_energy": "H 93%", "motion": "stretches O–H antisymmetrically"}]}, "structure": {"cell": {"a": 7.033, "b": 14.19, "c": 6.653}, "sites": [["Ca", "4c", 0, 0.091, 0.25], ["Re", "4c", 0, 0.742, 0.25], ["O", "8e", 0.2024, 0, 0], ["O", "8f", 0, 0.1853, 0.5424], ["O", "8g", 0.1989, 0.6711, 0.25], ["H", "16h", 0.2101, 0.4556, 0.0658], ["Cl", "4c", 0, 0.3848, 0.25]], "relaxed_in": "r²SCAN", "starting_structure": "a measured one from the Crystallography Open Database"}, "ground_state": {"method": "r²SCAN", "program": "dft", "energy_above_hull_meV_per_atom": 0, "magnetic_order": "none"}, "notes_on_the_results": {"notes": ["The second strongest line, at 3370 cm⁻¹, is 98% as strong as the strongest, so a small error could make them change places.", "The Born charges, as means over directions and each element's atoms, are 2.95 for Ca, 3.44 for Re, −1.26 for O, 0.58 for H and −1.16 for Cl. A line's dipole needn't follow from the mean Born charges, since their principal values run from −2.64 to −0.57 for O and from 0.26 to 1.12 for H.", "The lowest vibration at Γ, at 10i cm⁻¹, is too near zero to tell whether the crystal would distort."]}, "run_times": {"this_property": ["r²SCAN DFPT Γ-point phonons, permittivity and Born charges with their ground state (26 atoms, 36 k-points, further k-points of its own for the field's response): 56 s on 16 vCPUs (Intel Xeon)."]}}